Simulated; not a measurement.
{"formula": "La6AsP2Te3", "space_group": "C2/m", "property": "relaxed structure and formation energy", "method": {"name": "r²SCAN+rVV10", "program": "dft"}, "notes": ["A learned potential took the relaxation's first steps, and DFT finished it. No distortion of lower symmetry was looked for, except any that an order of spins or orbitals brings, so the crystal may be unstable against one.", "The values with spin–orbit coupling rest on a further run, with no atom moved. All the others leave it out.", "The hull is built from a list of measured and predicted phases of these elements, in the same method. Most of those were relaxed by a learned potential and then loosely by DFT, which in a few left the potential's cell as it was.", "The states at the Fermi level are averaged over about 0.1 eV.", "A label such as La1 counts that element's sites, in the structure's order.", "The formation energy is relative to double hcp La, grey As, black P (measured enthalpies usually start from red P or else from white P, which lies higher) and trigonal Te.", "Our list of phases has no other structure of this formula, so none was compared."], "structure": {"cell": {"a": 19.504, "b": 4.383, "c": 8.979, "beta": 105.34}, "sites": [["La", "4i", 0.1624, 0, 0.1053], ["La", "4i", 0.1744, 0, 0.5654], ["La", "4i", 0.491, 0, 0.7612], ["As", "2a", 0, 0, 0], ["P", "4i", 0.3329, 0, 0.6662], ["Te", "2c", 0, 0, 0.5], ["Te", "4i", 0.3348, 0, 0.1664]], "relaxed_in": "r²SCAN+rVV10", "before_relaxation": {"source": "a calculated one from the Alexandria database", "space_group": "C2/m", "cell": {"a": 19.564, "b": 4.39, "c": 9.001, "beta": 105.42}, "sites": [["La", "4i", 0.1625, 0, 0.1055], ["La", "4i", 0.1747, 0, 0.565], ["La", "4i", 0.4909, 0, 0.7611], ["As", "2a", 0, 0, 0], ["P", "4i", 0.3329, 0, 0.6661], ["Te", "2c", 0, 0, 0.5], ["Te", "4i", 0.3348, 0, 0.1668]]}}, "values": {"formation_energy_eV_per_atom": -1.911, "energy_above_hull_meV_per_atom": 0, "cohesive_energy_eV_per_atom": 5.5, "band_gap_eV": 0.0, "states_at_fermi_level_per_eV_per_atom": 0.43, "unenhanced_sommerfeld_coefficient_mJ_per_K2_per_mol_of_atoms": 1.01, "density_g_per_cm3": 6.07, "volume_Å3_per_atom": 30.84, "magnetic_order": "none", "formation_energy_with_spin_orbit_eV_per_atom": -1.91, "band_gap_with_spin_orbit_eV": 0.0, "states_at_fermi_level_with_spin_orbit_per_eV_per_atom": 0.43, "dimensions_of_bonding": 3, "is_polar": false, "nearest_neighbours_Å": {"La–P": 2.97, "La–As": 3.04, "La–Te": 3.25}, "neighbours": {"La1": "2 P at 2.99 Å, 1 As at 3.06 Å and 3 Te (1 at 3.26 and 2 at 3.29 Å) [LaP₂AsTe₃ octahedron, angles 84 to 94°]", "La2": "3 P (1 at 2.98 and 2 at 3.00 Å) and 3 Te at 3.30 Å [LaP₃Te₃ octahedron, angles 83 to 94°]", "La3": "1 P at 2.97 Å, 2 As at 3.04 Å and 3 Te (2 at 3.25 and 1 at 3.29 Å) [LaPAs₂Te₃ octahedron, angles 84 to 94°]", "As": "6 La (4 at 3.04 and 2 at 3.06 Å)", "P": "6 La at 2.97 to 3.00 Å", "Te1 and Te2": "6 La at 3.25 to 3.30 Å"}, "lowest_mixture_of_other_formulas": [{"formula": "La2PTe", "space_group": "R-3m", "share_of_atoms": 0.667, "formation_energy_eV_per_atom": -1.913, "structure_is_from": "Alexandria"}, {"formula": "La2AsTe", "space_group": "R-3m", "share_of_atoms": 0.333, "formation_energy_eV_per_atom": -1.906, "structure_is_from": "Alexandria"}], "energy_above_that_mixture_meV_per_atom": 0}, "notes_on_the_results": {"notes": ["Through its 1 As, 2 P and 3 Te, La1 shares edges with 12 La, and corners with 6 La (La–P/As/Te–La 178 to 180°). Through its 3 P and 3 Te, La2 shares edges with 12 La, and corners with 6 La (La–P/Te–La 178 to 180°). Through its 2 As, 1 P and 3 Te, La3 shares edges with 12 La, and corners with 6 La (La–P/As/Te–La 178 to 180°).", "No lower state came from starting with parallel spins. The first, coarse run had moments, which died in the relaxation."], "on_the_method": {"known_error": "On compounds with a large volume per atom in our tests, it missed measured formation enthalpies by 0.06 eV per atom and volumes by 1.7% on average. Its competing phases and elements may have used any of our builds. Put on one zero, their energies agreed within 0.13 meV per atom in nine of ten, but about one magnetic run in fifty ended in another state."}}, "run_times": {"relaxation_and_ground_state": ["The learned potential PET-MAD, first guess at the structure, which DFT may not use (12 atoms): 13 s on 4 vCPUs (AMD EPYC).", "r²SCAN+rVV10 single point (12 atoms, 24 k-points, spin-polarised): 24 s on 4 vCPUs (AMD EPYC).", "r²SCAN+rVV10 single point, 4 runs (12 atoms): from 8 s (96 k-points, light settings) to 21 s (288 k-points) on 16 vCPUs (AMD EPYC), summing to 56 s.", "r²SCAN+rVV10 relaxation (12 atoms, 108 k-points, spin-polarised, 4 steps): 34 s on 16 vCPUs (AMD EPYC).", "r²SCAN+rVV10 single point with band energies (12 atoms, 135 k-points, bands at 196 k-points): 21 s on 16 vCPUs (AMD EPYC).", "r²SCAN+rVV10 single point with density of states (12 atoms, 80 k-points, 640-point k-mesh for the density of states): 26 s on 16 vCPUs (AMD EPYC).", "r²SCAN+rVV10+SOC single point with density of states (12 atoms, 80 k-points, 640-point k-mesh for the density of states): 1.9 min on 16 vCPUs (AMD EPYC).", "Together these used 69 vCPU-minutes."]}}